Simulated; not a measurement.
{"formula": "Bi4Te5Se", "space_group": "C2/m", "property": "Bader charges", "method": {"name": "r²SCAN+rVV10, with Bader's analysis of the density", "program": "our DFT code", "known_error": "In our tests on over 100 crystals, our DFT code's and VASP's mean charges of an element differed by 0.01 e in the median, and by about 0.3 e at most, in perchlorates, where our DFT code's match a calculation with all the electrons."}, "notes": ["Sites are numbered by element in the order of the structure's list, and are given only where an element's atoms differ by 0.05 e or more.", "A Bader charge is not an oxidation state: in a salt it's usually smaller, and in an alloy it also counts how the atoms share the space.", "Our own script averages the atoms' charges, and gives any maximum of the density on a bond between two like atoms of a non-metal or metalloid to those atoms.", "Electrons between the atoms, as in an electride, count as an atom's unless the density has a maximum there.", "The values leave out spin–orbit coupling."], "caution": "The crystal's structure or ground state is in some doubt; see the notes after the results.", "values": {"mean_charges_e": {"Bi": 0.82, "Te": -0.49, "Se": -0.81}, "charges_of_unlike_sites_e": {"Te1": -0.57, "Te2": -0.51, "Te3": -0.43}, "mean_basin_volumes_Å3": {"Bi": 26.8, "Te": 42.4, "Se": 30.9}}, "structure": {"cell": {"a": 19.264, "b": 4.36, "c": 8.583, "beta": 103.84}, "sites": [["Bi", "4i", 0.1726, 0, 0.5785], ["Bi", "4i", 0.484, 0, 0.2442], ["Te", "2a", 0, 0, 0], ["Te", "4i", 0.3309, 0, 0.6853], ["Te", "4i", 0.3305, 0, 0.1561], ["Se", "2c", 0, 0, 0.5]], "relaxed_in": "r²SCAN+rVV10", "starting_structure": "a calculated one from the Alexandria database"}, "ground_state": {"method": "r²SCAN+rVV10", "program": "our DFT code", "energy_above_hull_meV_per_atom": 99, "magnetic_order": "none"}, "notes_on_the_results": {"notes": ["The remaining notes are on the crystal's structure and ground state.", "The ground state's bands, in r²SCAN+rVV10, touch or overlap only slightly, and that functional can close a real gap.", "Spin–orbit coupling takes the ground state's density of states at the Fermi level from 0.04 to 0.17 per eV per atom."]}, "run_times": {"this_property": ["Our DFT code, r²SCAN+rVV10 single point with Bader charges (10 atoms, 288 k-points): 20 s on 16 vCPUs (AMD EPYC)."]}}